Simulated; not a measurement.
{"formula": "BiSBr", "space_group": "Pnma", "property": "the gap's shift by zero-point motion and by warming, and its slope", "method": {"name": "the gap with temperature, starting from the crystal as relaxed in r²SCAN+rVV10", "program": "VASP 6.6.1; our DFT code; the learned potential PET-OMAD", "settings": {"functional": "r2SCAN"}, "run_in": "r²SCAN", "in_general": "Second-order perturbation theory (Allen, Heine and Cardona, non-adiabatic) shifts the ground state's band edges by PBEsol's or r²SCAN's harmonic phonons, corrected for long polar waves. Thermal expansion comes from a learned potential, which relaxes the crystal itself, and its effect from the ground state's method. Anharmonicity, spin–orbit coupling and excitons are omitted. PBE's zero-point shifts mostly lie within 25% of measured ones (Miglio and others, 2020), and slopes are usually too gentle. A run that names no functional takes r²SCAN where the tool allows that for the crystal, and otherwise PBEsol. In our tests on 15 crystals, r²SCAN's zero-point shifts were 40% over measured ones at the median. PBEsol's shifts are ABINIT's or Quantum ESPRESSO 7.5's, with our own pseudopotentials. r²SCAN's are VASP's, from displaced supercells. Our scripts join the sums and work out α, the expansion, supercells' force constants and, outside ABINIT, the longest waves."}, "caution": "Some of these results are doubtful; see the notes after them.", "values": {"zero-point_shift_of_the_gap_with_r²SCAN's_phonons_in_meV": null, "shift_of_the_gap_at_300_K_from_the_static_crystal's_with_r²SCAN's_phonons_in_meV": null, "change_of_the_gap_with_temperature_near_300_K_with_r²SCAN's_phonons_in_meV/K": null, "change_of_the_gap_with_temperature_near_300_K_at_a_fixed_lattice_with_r²SCAN's_phonons_in_meV/K": null, "zero-point_shift_of_the_gap_at_a_fixed_lattice_with_r²SCAN's_phonons_in_meV": null, "shift_of_the_gap_at_300_K_at_a_fixed_lattice_with_r²SCAN's_phonons_in_meV": null, "band_gap_at_300_K_with_r²SCAN's_phonons_in_eV": null, "Fröhlich_coupling_α_of_the_more_strongly_coupled_carrier_with_r²SCAN's_phonons": null}, "structure": {"cell": {"a": 8.23, "b": 4.06, "c": 9.821}, "sites": [["Bi", "4c", 0.1366, 0.25, 0.132], ["S", "4c", 0.3344, 0.25, 0.4483], ["Br", "4c", 0.0106, 0.25, 0.6742]], "relaxed_in": "r²SCAN+rVV10", "starting_structure": "a calculated one from the Materials Project"}, "notes_on_the_results": {"notes": ["The gap with temperature, by the non-adiabatic theory of Allen, Heine and Cardona in VASP, with r²SCAN's electrons and harmonic phonons in the ground state's own cell: not settled. In r²SCAN a phonon branch is imaginary or nearly so between the wave vectors that were calculated. Either the crystal is close to a distortion or the interpolation fails, and harmonic averages can't be trusted. What was calculated follows, but may be far off, and counts as no value. Between the ground state's band edges this calculation has a gap of 2.30 eV.", "At a fixed lattice, zero-point motion moves the valence edge (at a point near k = (0, 0.19, 0)) by +69 meV and the conduction edge (at a point near k = (0.22, 0, 0.36)) by −58, and so the gap by −127. At 300 K these are +174, −121 and −294 meV.", "For comparison, the long-range field of polar phonons alone would bind a hole by 48 meV (α = 2.6, with ⟨√m⟩² = 0.89 electron masses), and an electron by 34 meV (α = 1.9, with ⟨√m⟩² = 0.47 electron masses). That is Fröhlich's αħω, with ε∞ = 7.5, ε₀ = 35.6 and a mean polar phonon of 18 meV. The Born charges and ε∞ are by perturbation theory in our DFT code, with r²SCAN.", "The phonons' mean energy is 17 meV. The atoms' root mean square displacements along one axis at 0 and 300 K are, in pm: S 5.2 and 11.8; Br 5.2 and 13.8; Bi 3.9 and 12.9.", "The thermal expansion is by the quasi-harmonic approximation to first order, in the learned potential PET-OMAD, on a structure that the potential relaxed and DFT didn't. Put on the ground state's own cell, it changes the volume by +0.33% at 0 K and +1.42% at 300 K, by which temperature it has changed a by +1.19%, b by +0.31% and c by −0.09%. In r²SCAN+rVV10 that moves the gap by −1 and +2 meV, with a slope of +0.005 meV/K near 300 K. That expansion may be far off, as the learned potential that gives it has no dispersion, which layers, chains and molecules need.", "At a fixed lattice, the gap changes by −0.745 meV/K near 300 K. With the expansion's −1 and +2 meV, its shifts at 0 and 300 K would be −128 and −292 meV, with a slope of −0.739 meV/K, but those totals count as no value. None of these shifts is settled.", "The phonons were calculated in one supercell, of 96 atoms and with one wave vector for its electrons, and interpolated to a mesh of 10×20×10, with a correction for longer polar waves. Halving that mesh moves the shifts at 0 and 300 K by 22 and 2 meV, and the slope by 0.09 meV/K. The sum's broadening, of 20 meV, makes the polar phonons' part of the slope a tenth or two too steep. The conduction edge's shift was taken 0.03 Å⁻¹ from it, at the nearest point that the sums' meshes hold, which makes it less sure. Some phonons come out imaginary or next to zero from the interpolation, and the imaginary ones are left out. Spin–orbit coupling is left out, which with Bi can change an edge and its shift.", "A second run, in a wider supercell, could outlast the 20 hours that a run is given here."]}, "run_times": {"this_calculation": ["Our DFT code, r²SCAN single point (12 atoms, 60 k-points): 12 s on 4 vCPUs (Intel Xeon).", "Our DFT code, r²SCAN DFPT permittivity and Born charges with their ground state (12 atoms, 60 k-points, 160-point k-mesh for the field's response in a reduced basis): 2.0 min on 16 vCPUs (AMD EPYC).", "The learned potential PET-OMAD, relaxation, and quasi-harmonic phonons in supercells (12-atom unit cell): 2.0 min on 4 vCPUs (AMD EPYC).", "Our DFT code, r²SCAN+rVV10 single point, 4 runs (12 atoms, 126 k-points): 22 to 28 s each on 4 vCPUs (Intel Xeon), summing to 95 s.", "Our DFT code, r²SCAN+rVV10 single point with band energies, 5 runs (12 atoms, 36 k-points): from 5 s to 11 s (both of those: bands at 44 k-points) on 16 vCPUs, summing to 41 s.", "Our DFT code, r²SCAN+rVV10 single point with band energies, 6 runs (12 atoms, 36 k-points): from 7 s (bands at 1 k-point) to 9 s (bands at 15 k-points) on 4 vCPUs (AMD EPYC), summing to 50 s."]}}